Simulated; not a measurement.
{"formula": "ZrFeSi", "space_group": "Pnma", "property": "Bader charges", "method": {"name": "r²SCAN, with Bader's analysis of the density", "program": "our DFT code", "known_error": "In our tests on over 100 crystals, our DFT code's and VASP's mean charges of an element differed by 0.01 e in the median, and by about 0.3 e at most, in perchlorates, where our DFT code's match a calculation with all the electrons."}, "notes": ["A Bader charge is not an oxidation state: in a salt it's usually smaller, and in an alloy it also counts how the atoms share the space.", "Our own script averages the atoms' charges, and gives any maximum of the density on a bond between two like atoms of a non-metal or metalloid to those atoms.", "Electrons between the atoms, as in an electride, count as an atom's unless the density has a maximum there.", "The remaining notes are on the crystal's structure and ground state.", "r²SCAN can give a metal moments that are too large, or that the real one lacks, and can choose the wrong order."], "values": {"mean_charges_e": {"Zr": 1.48, "Fe": -0.19, "Si": -1.29}, "mean_basin_volumes_Å3": {"Zr": 13.9, "Fe": 13.8, "Si": 18.5}}, "structure": {"cell": {"a": 6.601, "b": 3.657, "c": 7.658}, "sites": [["Zr", "4c", -0.0326, 0.25, 0.1772], ["Fe", "4c", 0.3699, 0.25, 0.9405], ["Si", "4c", 0.2348, 0.25, 0.6248]], "relaxed_in": "r²SCAN", "starting_structure": "a calculated one from the Materials Project"}, "ground_state": {"method": "r²SCAN", "program": "our DFT code", "energy_above_hull_meV_per_atom": 0, "magnetic_order": "ferromagnetic"}, "run_times": {"this_property": ["Our DFT code, r²SCAN single point with Bader charges (12 atoms, 480 k-points, spin-polarised): 27 s on 16 vCPUs (AMD EPYC)."]}}